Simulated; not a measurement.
{"formula": "NbRh3", "space_group": "Pm-3m", "property": "the elastic constants, and the bulk, shear and Young's moduli, in a hybrid", "method": {"name": "small strains in a hybrid, starting from the crystal as relaxed in HSEsol", "program": "dft", "run_in": "HSEsol", "as_run": ["The DFT code strained the relaxed crystal in HSEsol. Its stresses are corrected for a coarse k-mesh by runs of r²SCAN. r²SCAN has next to no gap there, so that correction is rough."], "in_general": "The crystal is strained slightly along each independent direction, in the hybrid that relaxed it and its own magnetic order. Each cell's atoms are relaxed on a coarse k-mesh, and r²SCAN's change of stress on a fine one corrects for that, except in a magnetic or correlated insulator, or where a strain nearly closes r²SCAN's gap. The moduli are Hill's means at 0 K. The DFT code relaxes the crystal and each strained cell's atoms, and gives the stresses. Our own scripts combine them and fit the constants."}, "caution": "Some of these results are doubtful; see the notes after them.", "structure": {"cell": {"a": 3.818}, "sites": [["Nb", "1a", 0, 0, 0], ["Rh", "3c", 0, 0.5, 0.5]], "relaxed_in": "HSEsol", "starting_structure": "a measured one from the Crystallography Open Database"}, "values": {"bulk_modulus_in_GPa": 309, "shear_modulus_in_GPa": 184, "Young's_modulus_in_GPa": 460}, "notes_on_the_results": {"notes": ["The DFT code strained the relaxed crystal in HSEsol. Its stresses are corrected for a coarse k-mesh by runs of r²SCAN. r²SCAN has next to no gap there, so that correction is rough.", "Elastic constants in GPa (atoms relaxed under strains of about 2%): C₁₁ = 498, C₁₂ = 214, C₄₄ = 219.", "A polycrystal, by Hill's mean: bulk modulus 309 GPa, shear modulus 184 GPa, Young's modulus 460 GPa, Poisson's ratio 0.25.", "With 686 k-points on the coarse mesh in place of 500, the bulk and shear moduli are 309 and 184 GPa, and single strains' stiffnesses move by up to 2%.", "Held at the hybrid's lattice and not its own, and with its atoms relaxed, r²SCAN gives a bulk modulus of 327 GPa and a shear modulus of 179 GPa."], "on_the_method": {"caveats": ["With 686 k-points on the coarse mesh in place of 500, the bulk and shear moduli are 309 and 184 GPa, and single strains' stiffnesses move by up to 2%."]}}, "run_times": {"this_calculation": ["r²SCAN relaxation in a fixed cell for the elastic constants, 3 runs (4 atoms, 19×19×19 k-mesh, 1 step): 4 to 19 s each on 16 vCPUs (AMD EPYC), summing to 35 s.", "HSEsol relaxation in a fixed cell for the elastic constants, 2 runs (4 atoms, 500 k-points, 1 step): 31 to 39 s each on 16 vCPUs (AMD EPYC).", "r²SCAN single point for the elastic constants, 4 runs (4 atoms): from 5 s (500 k-points) to 5 s (686 k-points) on 4 vCPUs, summing to 20 s.", "r²SCAN single point for the elastic constants, 2 runs (4 atoms, 19×19×19 k-mesh): 9 to 11 s each on 16 vCPUs (AMD EPYC).", "HSEsol single point for the elastic constants, 2 runs (4 atoms, 686 k-points): 41 to 46 s each on 16 vCPUs (AMD EPYC).", "Together these used 58 vCPU-minutes."]}}